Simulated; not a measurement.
{"formula": "NbV4Ru5", "space_group": "P4/mmm", "property": "magnetocrystalline anisotropy and orbital moments", "method": {"name": "r²SCAN with spin–orbit coupling, in the projected form, by second variation, summed by tetrahedra", "program": "dft", "known_error": "On 20 ferromagnetic metals in our tests, given their measured structures and orders, it had the measured easy direction for 16 and the anisotropy constant within a factor of two for 10, but another order can reverse its sign. r²SCAN has no unique form for spins that can tilt. On 60 random magnets with small cells, in the DFT code but with smearing, older PAW data and coarser k-meshes, the spin–orbit part in its multicollinear form, which we trust less, differed from the projected form's by a median of 21%, and had the other sign for 6. In the projected form, second variation came within 10% of self-consistent runs for 56 of the 58 of those that had both."}, "notes": ["The anisotropy is for 0 K, and includes the dipolar energy. We haven't tested the orbital moments against measurements.", "The remaining notes are on the crystal's structure and ground state.", "r²SCAN can give a metal moments that are too large, or that the real one lacks, and can choose the wrong order."], "caution": "The crystal's structure or ground state is in some doubt; see the notes after the results.", "values": {"anisotropy_constant_MJ_per_m3": 0.056, "anisotropy_energy_meV_per_magnetic_atom": 0.024, "easy_axis": "c", "direction_is_clear_of_the_k_point_error": false, "orbital_moments_μB": {"spins along c": {"V1": -0.004, "Ru1": 0.008, "Ru2": 0.005, "Ru3": 0.008}, "spins along a": {"V1": -0.002, "Ru1": 0.008, "Ru2": 0.007, "Ru3": 0.008}}}, "structure": {"cell": {"a": 2.954, "c": 15.935}, "sites": [["Nb", "1a", 0, 0, 0], ["V", "2g", 0, 0, 0.2096], ["V", "2g", 0, 0, 0.404], ["Ru", "1d", 0.5, 0.5, 0.5], ["Ru", "2h", 0.5, 0.5, 0.1258], ["Ru", "2h", 0.5, 0.5, 0.3107]], "relaxed_in": "r²SCAN", "starting_structure": "a calculated one from the Open Quantum Materials Database"}, "ground_state": {"method": "r²SCAN", "program": "dft", "energy_above_hull_meV_per_atom": null, "magnetic_order": "antiferromagnetic", "kind_of_order_is_decided_in_this_method": false}, "notes_on_the_results": {"notes": ["In the calculated order, spins are parallel out to 12.56 Å, and opposed in all of the V2–V2 pairs at 12.88 Å and in none at 12.90 Å. That leaves out the V atoms with smaller moments. An element's sites are numbered as they come in the structure. The real crystal's pattern can be another.", "Spin–orbit coupling is added to the collinear state by second variation. In r²SCAN the spin moments within atomic spheres are V1 ±0.28, V2 ±0.62, Ru1 ±0.07, Ru2 ±0.09, Ru3 ±0.11 μB.", "The easy axis comes out as c. Spins at right angles to it, along a, cost 0.0244 meV per magnetic atom more, so K = 0.056 MJ/m³, to within about 0.038 from the k-points and how they are summed. K is too near its error, so which direction is easier isn't settled.", "In meV per magnetic atom, the energy along a less that along c is made of +0.0396 from spin–orbit coupling in second variation with smearing, −0.0097 from removing the smearing and −0.0054 from the dipolar fields between the atoms (without a sample's shape). Half the change in each element's spin–orbit energy is Nb +0.0005, V −0.0086, Ru +0.0473. That splits what two elements cause together equally between them, and would add up to the first part if second order were exact.", "Orbital moments are means over a site's atoms, projected on orthogonalised (Löwdin) atomic orbitals, in second variation, and positive where parallel to the atom's spin.", "The dipolar part is summed over the spin density of the run without spin–orbit coupling. It leaves out each atom's field on itself, taking an atom to be all the points that lie nearest to it.", "In its projected form, r²SCAN sees the spin density only along the direction that is being tested, so a tilt of the spins away from that direction has no exchange field.", "The finest k-mesh has 1,296 points. The directions' energies are summed on it by tetrahedra, which have no smearing but converge more slowly with the k-mesh. The density, the spin and orbital moments and the elements' shares have a Gaussian smearing of 0.1 eV. The PAW data and the cutoff, of 495 eV, are the defaults of the DFT code.", "The remaining notes are on the crystal's structure and ground state.", "The magnetic order is undecided, since the lowest states are too close to rank with confidence.", "The energy above the hull isn't given."]}, "run_times": {"this_property": ["r²SCAN single point (20 atoms, 162 k-points, spin-polarised): 74 s on 8 vCPUs (Intel Xeon).", "NumPy and SciPy, dipolar sum over the spin density: 15 s on 8 vCPUs (Intel Xeon).", "r²SCAN single point with force-theorem magnetic anisotropy, continued from the converged state, 2 runs (20 atoms, 162 k-points, spin-polarised): 4.0 min and 10 min (1,296-point k-mesh for the non-self-consistent bands) on 8 vCPUs (Intel Xeon).", "Together these used 2.1 vCPU-hours."]}}